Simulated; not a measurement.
{"formula": "MnZrI6", "space_group": "P-31c", "property": "magnetic ground state among collinear orders", "method": {"name": "r²SCAN+U+rVV10 (U = 1.7 eV on Mn)", "program": "dft", "known_error": "On oxides and halides with a U in our tests, it told rightly whether a magnet has a net moment or is an antiferromagnet in 158 of 184, missed measured ordered moments by 0.3 μB on average, and gave an order to 10 of 11 that really have none. Its competing phases and elements may have used any of our builds. Put on one zero, their energies agreed within 0.13 meV per atom in nine of ten, but about one magnetic run in fifty ended in another state."}, "notes": ["The moments are spins alone, and a site's is that within a sphere whose radius is about 0.4 of its atom's shortest bond.", "The values with spin–orbit coupling rest on a further run, with no atom moved and the spins started along c. All the others leave it out.", "In our tests on five chlorides and bromides, the gap in r²SCAN with a U was up to 1.5 eV too narrow.", "With spin–orbit coupling a gap in r²SCAN+U+rVV10 is usually too narrow, so it needn't be nearer the real one than the gap without."], "caution": "Some of these results are doubtful; see the notes after them.", "structure": {"cell": {"a": 7.177, "c": 13.531}, "sites": [["Mn", "2a", 0, 0, 0.25], ["Zr", "2c", "1/3", "2/3", 0.25], ["I", "12i", 0.0131, 0.3375, 0.1266]], "relaxed_in": "r²SCAN+U+rVV10 (U = 1.7 eV on Mn)", "starting_structure": "a calculated one, made by putting other elements into a structure from the Materials Project or the Crystallography Open Database and relaxing it with the learned potential PET-OMat"}, "values": {"magnetic_order": "antiferromagnetic", "kind_of_order_is_decided_in_this_method": true, "net_moment_μB_per_formula_unit": 0.0, "site_moments_μB": {"Mn": [4.61, -4.61]}, "with_spin_orbit": {"sizes_of_spin_moments_μB": {"Mn": 4.6}}, "without_it_on_the_same_k_points": {"sizes_of_spin_moments_μB": {"Mn": 4.61}}, "list_of_orders": [{"order": "the ground state's order (spins opposed in all of the Mn–Mn pairs at 6.77 Å and none at 7.18 Å)", "energy_meV_per_magnetic_atom": -0.6}, {"order": "spins opposed in none of the Mn–Mn pairs at 6.77 Å and 2/3 at 7.18 Å", "energy_meV_per_magnetic_atom": -0.6}, {"order": "spins opposed in half of the Mn–Mn pairs at 6.77 Å and 2/3 at 7.18 Å", "energy_meV_per_magnetic_atom": -0.6}, {"order": "spins opposed in all of the Mn–Mn pairs at 6.77 Å and 2/3 at 7.18 Å", "energy_meV_per_magnetic_atom": -0.6}, {"order": "parallel spins", "energy_meV_per_magnetic_atom": 0}]}, "ground_state": {"method": "r²SCAN+U+rVV10", "program": "dft", "energy_above_hull_meV_per_atom": 0}, "notes_on_the_results": {"notes": ["By their coarse meshes of k-points, the list's energies can be several meV off.", "The lowest orders that were compared lie within 1 meV per magnetic atom of each other, so in this method the crystal would order only below about 10 K, if at all, unless other pairs of spins couple more strongly.", "Spins are opposed in all of the Mn–Mn pairs at 6.77 Å and in none at 7.18 Å. The spins form alternating (001) layers, 6.8 Å apart. With its spins parallel, the net moment is 5.00 μB per formula unit, which counts the spin outside the spheres too.", "This is the lowest state found from 11 collinear starts. The list's distances and energies, per Mn, are from rougher runs with fewer k-points, on the structure relaxed from parallel spins. With the full k-points, and relaxed only where that promised a gain, this state lies 0.6 meV per Mn below parallel spins. Relaxing this order promised next to no gain, so its structure is the one to which the parallel start relaxed. The list leaves out further states, from −0.3 up."]}}